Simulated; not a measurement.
{"series": "Competing phases: rutile TiO₂ with n times 1 W for Ti and 2 N for O, in the lowest arrangement found, stress-free", "what_changes": "the share", "about": "These values are gathered from the members' own records, and the series may have further members that aren't given here. A pair of members is compared in the methods that have both. The methods disagree on it if two put it in opposite orders, each by more than any stated margin, and it's otherwise too close to tell if one is within that margin. Signs are counted likewise. A percentage is null where the mean size is within the margin. Agreement between methods doesn't show that they're right.", "quantities": [{"quantity": "the anatase phase's energy over the rutile one's, in meV per formula unit", "methods_and_checks": [{"for": ["n = 0"], "about": "DFT in VASP at 0 K, in small ordered cells, from structures that the learned potential PET-MAD proposed. Each functional has its own relaxations, but for HSE06, which is on the r²SCAN+rVV10 structures. Of the checks against measurements that bear on such cells, r²SCAN+rVV10 passed none and missed 1, as the members' records say. Every method here puts undoped anatase, brookite and α-PbO₂-type TiO₂ below rutile, though all three are measured to lie above it."}, {"for": ["n = 1 in 16 formula units, Ti₁₅WO₃₀N₂", "n = 1 in 8 formula units, Ti₇WO₁₄N₂"], "about": "DFT in VASP at 0 K, in small ordered cells, from structures that the learned potential PET-MAD proposed. Each functional has its own relaxations, but for HSE06, which is on the r²SCAN+rVV10 structures. Of the checks against measurements that bear on such cells, r²SCAN+rVV10 passed none and missed 1, as the members' records say. A doped cell is one arrangement in one shape of cell, either of which can decide the sign of a change. Every method here puts undoped anatase, brookite and α-PbO₂-type TiO₂ below rutile, though all three are measured to lie above it."}], "members": [{"member": "n = 0", "r²SCAN+rVV10": -4.3, "PBEsol": -62.8, "LDA": -34.6, "HSE06": -91.3}, {"member": "n = 1 in 16 formula units, Ti₁₅WO₃₀N₂", "r²SCAN+rVV10": -4.1, "PBEsol": -59.4, "LDA": -32.5, "HSE06": -93.1}, {"member": "n = 1 in 8 formula units, Ti₇WO₁₄N₂", "r²SCAN+rVV10": -18.2, "PBEsol": -70.1, "LDA": -44.9, "HSE06": -102.9}], "agreement": {"margin": 1.5, "all methods": {"on_each_member's_sign": {"agree": 3, "disagree": 0}, "on_each_pair's_order": {"agree": 2, "disagree": 1}}, "PBEsol against r²SCAN+rVV10": {"on_each_member's_sign": {"agree": 3, "disagree": 0}, "on_each_pair's_order": {"agree": 2, "disagree": 0, "too_close_to_tell": 1}, "mean_difference": -55.2, "mean_absolute_difference_as_percent_of_the_mean_size": 622.9, "mean_absolute_difference_in_changes_between_members_as_percent_of_their_mean_size": 46.8}, "LDA against r²SCAN+rVV10": {"on_each_member's_sign": {"agree": 3, "disagree": 0}, "on_each_pair's_order": {"agree": 2, "disagree": 0, "too_close_to_tell": 1}, "mean_difference": -28.5, "mean_absolute_difference_as_percent_of_the_mean_size": 321.1, "mean_absolute_difference_in_changes_between_members_as_percent_of_their_mean_size": 25.5}, "HSE06 against r²SCAN+rVV10": {"on_each_member's_sign": {"agree": 3, "disagree": 0}, "on_each_pair's_order": {"agree": 2, "disagree": 0, "too_close_to_tell": 1}, "mean_difference": -86.9, "mean_absolute_difference_as_percent_of_the_mean_size": 980.1, "mean_absolute_difference_in_changes_between_members_as_percent_of_their_mean_size": 30.5}}}, {"quantity": "the α-PbO₂-type phase's energy over the rutile one's, in meV per formula unit", "methods_and_checks": [{"for": ["n = 0"], "about": "DFT in VASP at 0 K, in small ordered cells, from structures that the learned potential PET-MAD proposed. Each functional has its own relaxations, but for HSE06, which is on the r²SCAN+rVV10 structures. Of the checks against measurements that bear on such cells, r²SCAN+rVV10 passed none and missed 1, as the members' records say. Every method here puts undoped anatase, brookite and α-PbO₂-type TiO₂ below rutile, though all three are measured to lie above it."}, {"for": ["n = 1 in 16 formula units, Ti₁₅WO₃₀N₂", "n = 1 in 8 formula units, Ti₇WO₁₄N₂"], "about": "DFT in VASP at 0 K, in small ordered cells, from structures that the learned potential PET-MAD proposed. Each functional has its own relaxations, but for HSE06, which is on the r²SCAN+rVV10 structures. Of the checks against measurements that bear on such cells, r²SCAN+rVV10 passed none and missed 1, as the members' records say. A doped cell is one arrangement in one shape of cell, either of which can decide the sign of a change. Every method here puts undoped anatase, brookite and α-PbO₂-type TiO₂ below rutile, though all three are measured to lie above it."}], "members": [{"member": "n = 0", "r²SCAN+rVV10": -26.6, "PBEsol": -22.4, "LDA": -28.5, "HSE06": -6.2}, {"member": "n = 1 in 16 formula units, Ti₁₅WO₃₀N₂", "r²SCAN+rVV10": -20.5, "PBEsol": -15.6, "LDA": -23.6, "HSE06": 1.0}, {"member": "n = 1 in 8 formula units, Ti₇WO₁₄N₂", "r²SCAN+rVV10": -23.1, "PBEsol": -17.2, "LDA": -27.6, "HSE06": 5.2}], "agreement": {"margin": 1.5, "all methods": {"on_each_member's_sign": {"agree": 1, "disagree": 1, "too_close_to_tell": 1}, "on_each_pair's_order": {"agree": 1, "disagree": 1, "too_close_to_tell": 1}}, "PBEsol against r²SCAN+rVV10": {"on_each_member's_sign": {"agree": 3, "disagree": 0}, "on_each_pair's_order": {"agree": 3, "disagree": 0}, "mean_difference": 5.0, "mean_absolute_difference_as_percent_of_the_mean_size": 21.4, "mean_absolute_difference_in_changes_between_members_as_percent_of_their_mean_size": 27.9}, "LDA against r²SCAN+rVV10": {"on_each_member's_sign": {"agree": 3, "disagree": 0}, "on_each_pair's_order": {"agree": 2, "disagree": 0, "too_close_to_tell": 1}, "mean_difference": -3.17, "mean_absolute_difference_as_percent_of_the_mean_size": 13.5, "mean_absolute_difference_in_changes_between_members_as_percent_of_their_mean_size": 42.6}, "HSE06 against r²SCAN+rVV10": {"on_each_member's_sign": {"agree": 1, "disagree": 1, "too_close_to_tell": 1}, "on_each_pair's_order": {"agree": 2, "disagree": 1}, "mean_difference": 23.4, "mean_absolute_difference_as_percent_of_the_mean_size": 100.0, "mean_absolute_difference_in_changes_between_members_as_percent_of_their_mean_size": 129.5}}}]}